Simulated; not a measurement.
{"subject": "Segregation of Sn in place of Ir to the Σ5 (310)[001] symmetric tilt boundary of IrAl (CsCl type)", "series": ["Guests in place of Ir at the Σ5 (310)[001] symmetric tilt boundary of IrAl (CsCl type), in which the guest changes", "Sn in place of Ir at the grain boundaries of IrAl (CsCl type), in which the boundary changes"], "method": "Plane-wave PAW r²SCAN, at a cutoff of 570 eV, with no spin–orbit coupling, zero-point energy or entropy. The periodic cell has 156 sites and one guest for every 0.85 nm² of the boundary, 9.0 Å from its images. Its size is fixed, and its second boundary, whose atoms are held, is 12.8 Å away. The learned potential PET-MAD proposed forms at the boundary from 31 starts. r²SCAN relaxed 4 of those forms, mostly the likeliest to be lowest. The perfect crystal, in a cell of 128 sites, was searched likewise. Throughout, the perfect crystal included, the guest replaces one Ir atom. It may prefer another sort of site, which isn't compared here. A guest beside a vacancy wasn't tried, and a large one may lie lower there. Relaxations ran to 0.015 eV/Å, looser than the program's default, on 4 k-points with a Gaussian smearing of 0.25 eV. Each energy is a single point on 26 k-points, at a smearing of 0.15 eV, with a search for lower electronic states, extrapolated to no smearing. In those the program solves a few k-points and interpolates to the rest, which isn't its default, and the search's trials take a coarser mesh. The other cells' meshes are about as dense. The other methods are such single points on r²SCAN's lowest structures, scaled to their own volume of IrAl: PBEsol (330 eV, lengths × 0.9984) and RPBE (330 eV, lengths × 1.0128). Neighbours are an element's atoms up to 1.25 times as far as its nearest. A Bader charge is left out where the program warned that the basins are ill-defined. A segregation energy is a form's energy less that of the guest's lowest form in the perfect crystal, so a negative one means that the boundary binds it. Whether the guest would dissolve or precipitate isn't tested.", "known_errors": "In our tests on 6 cases in conducting compounds, twice the area moved the lowest segregation energy by 0.03 eV on average (3% of the mean size, and at most 0.05 eV), and the change in the work of separation by 0.02 eV on average (2% of the mean size, and at most 0.03 eV). Harder searches on other potentials found a form over 0.05 eV lower, in the bulk or at the boundary, in 1 of 20 random cases, and on the faces in 1 of 20. The wider cells were of NiAl, RuAl and TiN, the searches were in those, ZrN and TaN, and neither had a silicide or an antisite. Perfect IrAl is barely stable against vacancies, and in r²SCAN slightly unstable. ", "lab_check": "Too few measurements could be compared to pass or fail our segregation energies in conducting compounds. Against the only one, a loosely measured free energy in NiAl, r²SCAN bound the guest too strongly, by 438% of the measured size.", "clean_boundary": {"method": "r²SCAN", "crystal": "CsCl type", "sigma": 5, "disorientation_deg": 36.87, "energy_J_m2": 1.369, "excess_volume_A": 0.5, "work_of_separation_J_m2": 3.67, "roomiest_hole_radius_A": 2.25, "roomiest_hole_radius_in_the_bulk_A": 1.67, "repeat_in_coincidence_cells": 1, "found_by": "A search of 1,011 trials on interatomic potentials, ranked by the learned PET-MAD, varied the grains' slide, the boundary's number of atoms and its repeat, at the crystal's composition. r²SCAN relaxed the lowest candidates, and this is the lowest of those that ended soundly, or the simplest that ties with it."}, "in_the_perfect_crystal": [{"form": "in place of Ir", "r²SCAN": {"site_without_the_guest": {"neighbours": "8 Al at a mean 2.59 Å and 6 Ir at a mean 2.99 Å", "Voronoi_volume_A3": 13.4}, "guest_to_neighbours_A": {"Al": [2.71, 2.71, 2.71, 2.71, 2.71, 2.71, 2.71, 2.71], "Ir": [2.97, 2.97, 2.97, 2.97, 2.97, 2.97]}, "guest_Voronoi_volume_A3": 14.7, "largest_move_of_the_host_A": 0.12, "guest_Bader_charge_e": -0.28}}], "at_the_boundary": [{"form": "in place of Ir, 1.3 Å from the plane", "such_places_per_nm2": 7.06, "r²SCAN": {"site_without_the_guest": {"neighbours": "6 Al at a mean 2.58 Å and 5 Ir at a mean 2.88 Å", "Voronoi_volume_A3": 14.6}, "guest_to_neighbours_A": {"Ir": [2.52, 2.91, 2.93, 2.94, 2.98], "Al": [2.75, 2.75, 2.77, 2.77, 2.9, 2.9]}, "guest_Voronoi_volume_A3": 16.7, "largest_move_of_the_host_A": 0.24, "guest_Bader_charge_e": 0.18, "segregation_energy_eV": -2.91}}, {"form": "in place of Ir, on the plane (the roomiest site)", "such_places_per_nm2": 3.53, "r²SCAN": {"site_without_the_guest": {"neighbours": "8 Al at a mean 2.67 Å and 6 Ir at a mean 3.16 Å", "Voronoi_volume_A3": 15.3}, "guest_off_that_site_A": 0.68, "guest_to_neighbours_A": {"Ir": [2.7, 2.71, 2.93, 2.93], "Al": [2.75, 2.75, 2.75, 2.75, 3.16, 3.16, 3.16, 3.16]}, "guest_Voronoi_volume_A3": 17.5, "largest_move_of_the_host_A": 0.27, "segregation_energy_eV": -2.77}}, {"form": "in place of Ir, 2.1 Å from the plane", "such_places_per_nm2": 7.06, "r²SCAN": {"site_without_the_guest": {"neighbours": "8 Al at a mean 2.62 Å and 5 Ir at a mean 2.99 Å", "Voronoi_volume_A3": 14.1}, "guest_to_neighbours_A": {"Ir": [2.76, 2.94, 2.94, 3.11, 3.21], "Al": [2.79, 2.79, 2.82, 2.82, 2.85, 2.85, 2.85, 2.85]}, "guest_Voronoi_volume_A3": 16.9, "largest_move_of_the_host_A": 0.32, "guest_Bader_charge_e": -0.12, "segregation_energy_eV": -1.63}}, {"form": "in place of Ir, 3.1 Å from the plane (the tightest site)", "such_places_per_nm2": 7.06, "r²SCAN": {"site_without_the_guest": {"neighbours": "8 Al at a mean 2.60 Å and 6 Ir at a mean 3.02 Å", "Voronoi_volume_A3": 13.6}, "guest_to_neighbours_A": {"Al": [2.68, 2.68, 2.7, 2.71, 2.79, 2.79, 2.8, 2.8], "Ir": [2.8, 2.94, 2.94, 2.94, 3.12, 3.33]}, "guest_Voronoi_volume_A3": 15.1, "largest_move_of_the_host_A": 0.21, "segregation_energy_eV": -0.79}}], "lowest_form": {"segregation_energy_eV": {"r²SCAN": -2.91, "PBEsol": -2.74, "RPBE": -2.62}, "agreement": "The methods agree on the sign. In r²SCAN, PBEsol and RPBE the boundary binds the guest. They span 0.29 eV, or 10% of the largest."}, "cohesion": {"method": "The cell is parted at the weakest cut that was found for the clean boundary (others may be as weak) by 13 Å of vacuum, with a dipole correction, and relaxed. The change in the work of separation is the guest's energy on the faces less that in its lowest form at the boundary (Rice and Wang's measure), so a positive one strengthens it and a negative one embrittles it. This is ideal brittle parting, with no plasticity, and it matters only as far as the guest gathers there. r²SCAN relaxed 2 of the potential's forms on the faces.", "lab_check": "Too few measurements could be compared to pass or fail our changes to cohesion in conducting compounds. r²SCAN had the right sign for 0 of 2 guests that mechanical tests find to strengthen NiAl's boundaries, or for 2 of 2 with the guest left where the cut finds it. No other compound was checked.", "with_the_guest_in_its_lowest_form_on_or_just_under_either_face": {"form": "0.3 Å beneath the outermost plane of a face that ends in Al, though open to the vacuum, with one Ir site left empty on the other face", "r²SCAN": {"site_without_the_guest": {"neighbours": "6 Al at a mean 2.53 Å and 4 Ir at a mean 2.98 Å"}, "guest_to_neighbours_A": {"Ir": [2.79, 2.79, 2.83, 2.83], "Al": [3.0, 3.14, 3.35]}, "largest_move_of_the_host_A": 0.12, "guest_Bader_charge_e": 0.48, "change_in_work_function_eV": -0.1, "segregation_energy_eV": -5.61}, "change_in_work_of_separation_eV_per_guest": {"r²SCAN": -2.7, "PBEsol": -2.56, "RPBE": -2.45}, "at_this_coverage": {"r²SCAN": {"J_m2": -0.51, "percent_of_the_clean_work": -13.9}}, "agreement": "The methods agree on the sign. In r²SCAN, PBEsol and RPBE it lowers the work of separation of the boundary. They span 0.25 eV, or 9% of the largest."}, "with_the_guest_left_where_that_cut_finds_it": "the same form"}, "structure": {"about": "The lowest form at the boundary, relaxed in r²SCAN, in Å, from the guest outwards. The boundary is normal to z.", "cell": [[8.981, 0.0, 0.0], [0.0, 9.467, 0.0], [0.0, 0.0, 25.613]], "atoms": "Sn 0.00 0.00 0.00; Ir 0.00 0.11 2.52; Al -1.58 0.96 -2.03; Al 1.58 0.96 -2.03; Al -1.64 -2.05 -0.87; Al 1.64 -2.06 -0.87; Al -1.57 2.09 1.26; Al 1.57 2.09 1.26; Ir 0.00 2.75 -0.94; Ir 2.93 0.01 -0.17; Ir -2.93 0.01 -0.17; Ir 0.00 -0.99 -2.81; Ir 0.00 -2.99 1.17; Ir -2.97 0.11 2.44; Ir 2.97 0.11 2.44; Al -1.49 -1.85 3.14; Al 1.50 -1.85 3.14; Ir 2.99 2.82 -0.91; Ir -3.00 2.82 -0.91; Ir 0.00 -3.79 -1.95; Ir 0.00 1.83 -3.85; Ir 3.00 -1.03 -2.92; Ir -3.00 -1.03 -2.92; Ir -2.99 -2.89 1.25; Ir 3.00 -2.89 1.25; Ir 0.00 2.91 3.28; Al -1.51 0.98 4.28; Al 1.52 0.98 4.28; Al 1.50 3.71 -2.86; Al -1.50 3.71 -2.86; Al 4.49 -1.92 -0.80; Al -1.51 -4.72 -0.14; Al 1.51 -4.72 -0.15; Al 4.49 0.89 -1.92; Al -1.49 -0.09 -4.78; Al 1.49 -0.09 -4.78; Al -4.49 1.91 1.18; Al -1.49 -2.89 -3.86; Al 1.49 -2.89 -3.86; Ir -3.01 1.83 -3.88; Ir 3.01 1.83 -3.88; Ir -3.01 -3.84 -2.02; Ir 3.01 -3.84 -2.01; Ir 0.00 -0.95 5.22; Ir -3.00 2.90 3.29; Ir 3.01 2.90 3.29; Al -1.51 -4.66 2.48; Al 1.52 -4.66 2.48; Ir 0.00 -3.72 4.27; Al -4.49 -1.82 3.15; Ir -2.99 -0.95 5.21; Ir 0.00 -1.98 -5.76; Ir 3.00 -0.95 5.22; Al -4.49 0.96 4.24; Ir -2.99 -3.73 4.28; Ir 3.00 -3.73 4.28; Ir 0.00 1.89 6.17; Al 4.49 3.68 -2.87; Al -4.49 -4.67 -0.14; Al 1.50 2.77 -5.76; Al -1.50 2.77 -5.77; Al -4.49 -0.09 -4.79; Al -1.50 3.78 5.18; Al 1.50 3.78 5.18; Al 4.49 -2.90 -3.88; Ir 0.00 4.66 -4.78; Ir 0.00 0.86 -6.67; Ir 2.99 -1.98 -5.77; Ir -2.99 -1.98 -5.77; Al -4.49 -4.66 2.48; Al -1.49 -2.82 6.16; Al 1.50 -2.82 6.16; Ir -3.00 1.89 6.17; Ir 3.00 1.89 6.17; Al -1.49 -0.03 7.08; Al 1.50 -0.03 7.08; Ir -2.99 4.65 -4.80; Ir 2.99 4.65 -4.80; Ir -2.99 0.86 -6.68; Ir 2.99 0.86 -6.68; Al -4.49 2.78 -5.79; Al -4.49 3.79 5.19; Al -1.49 -1.02 -7.67; Al 1.50 -1.02 -7.67; Al -1.50 -3.90 -6.69; Al 1.50 -3.90 -6.69; Al -4.49 -2.82 6.16; Ir 0.00 -1.93 8.07; Al -4.49 -0.03 7.08; Ir 0.00 3.71 -7.62; Ir 0.00 4.72 7.08; Al -1.50 2.82 8.06; Al 1.50 2.82 8.06; Ir -2.99 -1.93 8.07; Ir 2.99 -1.93 8.07; Al -1.50 1.80 -8.58; Al 1.50 1.80 -8.58; Al -4.49 -1.02 -7.67; Al -4.49 -3.90 -6.69; Ir -2.99 3.71 -7.63; Ir 2.99 3.71 -7.63; Ir 0.00 0.90 8.97; Ir -2.99 4.72 7.09; Ir 2.99 4.72 7.09; Ir 0.00 -2.98 -8.58; Ir -2.99 0.90 8.97; Ir 3.00 0.90 8.97; Ir 2.99 -2.98 -8.58; Ir -2.99 -2.98 -8.58; Ir 0.00 -0.11 -9.57; Al -4.49 2.82 8.06; Al -4.49 1.80 -8.59; Al -1.49 -3.85 8.99; Al 1.50 -3.85 8.99; Ir -2.99 -0.11 -9.57; Ir 3.00 -0.11 -9.57; Al -1.50 -0.99 9.97; Al 1.50 -0.99 9.97; Ir 0.00 3.74 9.92; Al -1.50 -2.01 -10.36; Al 1.50 -2.01 -10.36; Ir 0.00 2.68 -10.37; Al -4.49 -3.85 8.99; Al -1.50 4.61 -9.70; Al 1.50 4.61 -9.70; Al -4.49 -0.99 9.97; Ir -2.99 3.74 9.92; Ir 2.99 3.74 9.92; Ir -2.99 2.68 -10.37; Ir 2.99 2.68 -10.37; Al -1.50 1.82 10.88; Al 1.50 1.82 10.88; Ir 0.00 -2.96 10.88; Al -4.49 -2.01 -10.36; Al -4.49 4.61 -9.70; Ir -2.99 -2.96 10.88; Ir 2.99 -2.96 10.88; Al -1.50 0.82 -11.66; Al 1.50 0.82 -11.66; Ir 0.00 -0.10 11.87; Al -4.49 1.82 10.88; Ir -2.99 -0.10 11.87; Ir 2.99 -0.10 11.87; Ir 0.00 -3.75 -11.66; Al -4.49 0.82 -11.66; Ir -2.99 -3.75 -11.66; Ir 2.99 -3.75 -11.66; Al -1.50 -2.01 12.65; Al 1.50 -2.01 12.65; Al -1.50 4.61 12.00; Al 1.50 4.61 12.00; Ir 0.00 2.68 12.66; Ir -2.99 2.68 12.66; Ir 2.99 2.68 12.66; Al -4.49 -2.01 12.65; Al -4.49 4.61 12.00"}, "run_times": ["relaxations with the learned potential PET-MAD, which propose the guest's sites, 3 runs (128 to 156 atoms): 48 to 119 s each on 16 vCPUs (AMD EPYC, Intel Xeon).", "r²SCAN relaxation, 8 runs (128 to 156 atoms): 106 to 568 s each on 8 vCPUs (AMD EPYC, Intel Xeon).", "r²SCAN single point, with a search for lower electronic states, in the DFT code, 3 runs (128 to 156 atoms): 34 to 68 s each on one H200.", "r²SCAN single point, with a search for lower electronic states, in the DFT code, 5 runs (128 to 156 atoms): 497 to 1,123 s each on 16 vCPUs (AMD EPYC 9755, Intel Xeon, Intel Xeon 6975P-C).", "PBEsol stresses of the perfect crystal, for its lattice, in the DFT code (2 atoms): 8 s on 16 vCPUs (AMD EPYC).", "PBEsol single point, with a search for lower electronic states, in the DFT code, 3 runs (128 to 156 atoms): 79 to 382 s each on 16 vCPUs (AMD EPYC, AMD EPYC 9755).", "PBEsol single point, with a search for lower electronic states, in the DFT code (128 atoms): 16 s on one H200.", "RPBE stresses of the perfect crystal, for its lattice, in the DFT code (2 atoms): 8 s on 16 vCPUs (AMD EPYC).", "RPBE single point, with a search for lower electronic states, in the DFT code, 3 runs (128 to 156 atoms): 115 to 327 s each on 16 vCPUs (AMD EPYC, AMD EPYC 9755, Intel Xeon).", "RPBE single point, with a search for lower electronic states, in the DFT code, 2 runs (128 to 156 atoms): 29 s each on one H200.", "r²SCAN relaxation, 3 runs (156 atoms): 194 to 419 s each on 16 vCPUs (AMD EPYC, AMD EPYC 9755).", "r²SCAN relaxation (156 atoms): 19 s on one H100.", "r²SCAN single point, with a search for lower electronic states, in the DFT code, 2 runs (156 atoms): 69 to 72 s each on one H100.", "PBEsol single point, with a search for lower electronic states, in the DFT code, 2 runs (156 atoms): 27 to 28 s each on one H100.", "RPBE single point, with a search for lower electronic states, in the DFT code (156 atoms): 33 s on one H100."]}